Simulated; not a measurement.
{"formula": "KC3O4N3", "space_group": "C2/m", "property": "point defect", "of": {"defect": "interstitial H"}, "method": {"name": "r²SCAN supercell at one k-point, searched from several starting structures in PBEsol, corrected for its size, and set against HSE06's band edges", "program": "VASP 6.6.1, with our DFT code for the band edges and the permittivity, and pydefect 0.10.1 for the correction", "known_error": "Hydrogen's levels were 0.07 eV from measured ones on average in eight semiconductors; formation energies were 0.5 eV off for Schottky and Frenkel pairs, nearly all in halides, and a like calculation of neutral oxygen vacancies was 0.8 eV off."}, "notes": ["Charges from +1 to −1 were calculated, in a supercell of 66 atoms whose images lie 9.7 Å apart. There, at one mean-value k-point, away from Γ, VASP relaxed 16 defect structures with PBEsol, and then, with r²SCAN, the best at each charge that the defect held. A relaxation stops, often at its first step in the second functional, once it is predicted to gain under 4 meV more in the first or 8 meV in the second, and that gain is counted. One that runs out of steps may have up to 50 meV left. The size correction (after Kumagai and Oba) uses a static permittivity of 4.1 to 9.9 by axis.", "The remaining notes are on the crystal's structure and ground state.", "The gap in r²SCAN is typically 20 to 30% too narrow, by our tests."], "caution": "Some of these results are doubtful; see the notes after them.", "values": {"host_band_gap_eV": 1.61, "stable_charges": [1, 0], "transition_levels": [{"charges": "+1/0", "above_valence_band_eV": 0.57, "below_conduction_band_eV": 1.04}], "formation_energy_with_fermi_level_at_valence_band_top_eV": {"+1": 0.08, "0": 0.65, "-1": 2.86}, "formation_energy_with_fermi_level_in_mid_gap_eV": 0.65, "growth_for_these_energies": {"chemical_potentials_from_elements_at_0_K_eV": {"H": -0.8}, "in_equilibrium_with": ["the phases into which the crystal would decompose, in its place", "elemental C", "solid CO₂ from the Materials Project", "solid K₂C₂O₅ from our own calculations", "solid KHCO₃ from the Materials Project"]}, "unpaired_electrons": {"+1": 0, "0": 1}, "capture_of_a_carrier": {"charge_before": 1, "captures": "electron", "zero_phonon_line_eV": 1.04, "relaxation_energy_eV": 0.53, "mean_phonon_energy_meV": null, "huang_rhys_factor": null, "classical_barrier_to_nonradiative_capture_eV": null, "emission_peak_if_radiative_eV": 0.51, "emission_width_at_300_K_eV": 0.5}}, "structure": {"cell": {"a": 11.751, "b": 9.658, "c": 5.267, "beta": 112.05}, "sites": [["K", "4i", 0.1654, 0, 0.3703], ["C", "4g", 0, 0.4262, 0], ["C", "8j", 0.081, 0.3893, 0.8661], ["O", "8j", 0.0534, 0.1553, 0.8117], ["O", "8j", 0.1917, 0.2518, 0.6901], ["N", "4i", 0.3708, 0, 0.2082], ["N", "8j", 0.1105, 0.2586, 0.7871]], "relaxed_in": "r²SCAN", "starting_structure": "a measured one from the Crystallography Open Database"}, "ground_state": {"method": "r²SCAN", "program": "our DFT code", "energy_above_hull_meV_per_atom": 700, "magnetic_order": "none"}, "notes_on_the_results": {"notes": ["Aligned by the mean electrostatic potential, HSE06's valence-band top lies 0.18 eV below r²SCAN's, and its conduction-band bottom 0.31 eV above r²SCAN's, whose gap is 1.12 eV with the supercell's settings. Unless it is said below, a deep level stays put while those edges move, so its depth changes by that edge's shift.", "At a charge of +1, it has 2 O at 1.21 Å. At a charge of 0, with one unpaired electron and 80% of the atoms' spin on four O and three N, it has 1 N at 1.01 Å.", "By these energies the crystal can't form from N₂ and O₂ at 1000 K and 1 bar (−1.03 eV for N and −1.10 eV for O), so, of the growths that its competing phases allow, the one that needs the least of those gases is taken, whether or not it is the best. These energies put the crystal 696 meV per atom above its competing phases of other formulas, so it is taken as level with them, which narrows the chemical potentials' range or fixes them. From H₂ gas at 1000 K and 1 bar, whatever else that would form, H⁺ costs −0.01 eV with the Fermi level at the valence-band top.", "At a charge of +1 the defect can capture an electron from the conduction-band bottom, which frees 1.04 eV. The atoms then rearrange, by 10.7 amu^½ Å in mass-weighted distance, and give 0.53 eV to phonons, so the emission peaks at 0.51 eV. Of that relaxation, 0.23 eV is the correction for the cell's size, mostly for the ions' polarisation beyond it. The motion and its forces are only those within the cell. An atom moves by 1.5 Å or more, so that distance is too long if a like site lies nearer. By the forces that set off that motion, the phonons' mean energy is 78 meV, and so the Huang–Rhys factor is 6.8. That makes the band 0.48 eV wide at half its height in the cold, and 0.50 eV at 300 K. The two states' parabolas cross 0.12 eV up, which is the classical barrier to capture without light. Any error in HSE06's gap passes into these energies. One pair of parabolas doesn't describe so long a move, so the phonons' energy, the Huang–Rhys factor and the barrier can't be trusted. In our tests in GaN, this method's emission peaks were 0.15 to 0.9 eV too low.", "In r²SCAN the lowest state at a charge of −1 came from the proton's own structure, and lies 0.09 eV below the best from the other starting structures. From +1 to that state the H stays bonded to O, and the highest filled orbital then has its largest share, 8%, on one N.", "Steam and hydrogen's other gaseous compounds are counted only as solids at 0 K, so in a crystal that hydrogen reduces easily the true formation energy is higher. No growth is in equilibrium with so unstable a crystal. Its own atoms' chemical potentials are on average 0.70 eV higher than those that are used, and one element's may be many times that, which would shift the formation energies, but not the levels.", "At a charge of −1, where it isn't stable, the last carriers may be the band's own, which only so small a cell holds near the defect. Only its likeliest places were calculated, so a lower one may have been missed. Only the nearest neighbours are listed, so longer bonds may be left out."]}, "run_times": {"this_property": ["Our DFT code, r²SCAN single point (22 atoms, 36 k-points): 13 s on 4 vCPUs (Intel Xeon).", "Our DFT code, HSE06 single point with band energies (22 atoms, 75 k-points, bands at 4 k-points): 3.3 min on 16 vCPUs (AMD EPYC).", "Our DFT code, r²SCAN single point with band energies (22 atoms, 75 k-points, bands at 4 k-points): 16 s on 4 vCPUs (Intel Xeon).", "Our DFT code, r²SCAN DFPT Γ-point phonons, permittivity and Born charges with their ground state (22 atoms, 90 k-points, further k-points of its own for the field's response): 1.7 min on 16 vCPUs (AMD EPYC).", "pydefect, finite-size charge corrections, 19 runs: 2 to 4 s each on 4 vCPUs, summing to 42 s.", "Its runs, timed or not, include those on the perfect crystal, and any on an element, but not those behind its hull of competing phases."]}}